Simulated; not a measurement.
{"material": "R-3c GaF₃(01-12) on P6₃mc AlN(11-20)", "family": "junctions of semiconductors and insulators", "design": {"substrate": "AlN", "film": "GaF3", "fit": 1}, "method": "One abrupt interface between two stoichiometric slabs in vacuum, at 0 K, with the film strained to the substrate. Indices are on the axes of each space group's standard setting. Each crystal was relaxed beforehand in r²SCAN+rVV10 in VASP. The learned potential PET-MAD ranked its faces and endings, and with D3 chose the arrangement, and but for magnetic metals and some other magnets set the film's thinning and inner displacements and each slab's far face, which DFT holds as they are. r²SCAN+rVV10 in our DFT code (PAW, 480 eV, dipole correction) relaxed up to 6 Å on each side of the interface, and the same atoms of each slab alone, for up to three pairs of endings. The values are those of the pair with the highest work of separation less the cost of its two cuts, which is the potential's less what the bare slabs gain in DFT. Band edges are those of the unstrained bulk crystals in HSE06, plus any spin–orbit shift from r²SCAN in VASP, lined up by the atoms' potentials in each slab's middle, and followed to the interface along any field there.", "check_against_measurements": {"summary": "The valence offsets were compared with published measurements on 103 pairs, whatever face was measured, and the conduction offsets on 40, many of them derived from measured gaps. They were 0.91 and 0.93 eV off (root mean square). Half of the valence offsets were within 0.38 eV, but 19 missed by over 1 eV, and the worst by 3.9 eV. Sorted afterwards, those with a face that is said to be made neutral by a partly filled plane, or with a warning of a field, did no better than predicting no change, and those with a gap of over 6 eV were about 1.2 eV off. The work and the dipole are unchecked. About a fifth of the library was added after this comparison: most of its magnets, ordered alloys and semimetals, every crystal of over 24 atoms, and those with Pr, Nd or a noble gas.", "properties": {"valence offset": {"bar": "missed, with a mean error in a change of 0.92 eV, against a bar of 0.35 and 1.76 for predicting no change", "least_change_taken_as_resolved": "0.95 eV"}, "conduction offset": {"bar": "missed, with a mean error in a change of 0.70 eV, against a bar of 0.35 and 1.42 for predicting no change", "least_change_taken_as_resolved": "0.95 eV"}}}, "known_limit": "Our DFT code often warns that a k-mesh, which is shifted off Γ, lacks the crystal's symmetry. For 107 bulk crystals with that warning, the HSE06 gaps were within 0.1 eV of VASP's. Its effect on the slabs is untested.", "warnings": ["Nothing tests how far the two crystals would react in time, or whether this interface could be grown. Other faces, endings or oxygen contents can give very different values."], "caution": "Some of these results are doubtful; see the notes after them.", "substrate": {"formula": "AlN", "space_group": "P6_3mc", "lattice_lengths_A": [3.102, 3.102, 4.972], "face": "(11-20)", "cells_in_the_ending": 1, "outer_planes_before_relaxing": "Al₂N₂, Al₂N₂ at 1.6 Å", "on_the_relaxed_bare_face": "each element's outermost atom lies at a depth of 0.0 Å for N and 0.2 Å for Al", "hse06_gap_eV": 5.64, "r2scan_rvv10_gap_without_spin_orbit_coupling_eV": 4.88, "spin_orbit_coupling_included": false, "bare_ionisation_energy_eV": 6.85, "bare_electron_affinity_eV": 1.2}, "film": {"formula": "GaF3", "space_group": "R-3c", "lattice_lengths_A": [4.829, 4.829, 13.186], "face": "(01-12)", "cells_in_the_ending": 1, "outer_planes_before_relaxing": "F, F₂ at 1.3 Å, Ga₂ at 1.8 Å, F₂ at 2.2 Å (the cut goes through a plane of F₂, and leaves it partly filled, with F)", "on_the_relaxed_bare_face": "each element's outermost atom lies at a depth of 0.0 Å for F and 1.6 Å for Ga", "note": "The lattice lengths are the unstrained crystal's, and the bare levels the strained film's.", "hse06_gap_eV": 7.76, "r2scan_rvv10_gap_without_spin_orbit_coupling_eV": 6.19, "spin_orbit_coupling_included": true, "bare_ionisation_energy_eV": 13.18, "bare_electron_affinity_eV": 5.42}, "fit": "1 cell of GaF₃(01-12) on 1 of AlN(11-20), with [2-1-10] along [0001], in 26.7 Å² and 96 atoms; the film is strained by +3.2% and +2.9% in the plane and +0.1% along its normal", "values": {"valence_offset_eV": -2.84, "conduction_offset_eV": -0.73, "work_of_separation_J_per_m2": 2.23, "shortest_distance_across_A": 1.73, "interface_dipole_eV": 3.49, "alignment": "staggered (type II), with the lower conduction edge in GaF₃ and the higher valence edge in AlN"}, "standard_errors": {}, "definitions": {"valence_offset_eV": "The film's valence edge less the substrate's.", "conduction_offset_eV": "The film's conduction edge less the substrate's.", "work_of_separation_J_per_m2": "The energy to part the interface into two relaxed slabs, with the film still strained.", "shortest_distance_across_A": "The shortest distance between an atom of the substrate and one of the film.", "interface_dipole_eV": "How far joining raises the film's levels against the substrate's, from where a common vacuum level puts them."}, "search": ["the learned potential PET-MAD, with D3's dispersion, relaxed 32 placings, and has a work of separation of 2.28 J/m² for this one", "AlN ends, before relaxing and in one cell of its face, in Al₂N₂, Al₂N₂ at 1.6 Å", "GaF₃ ends, before relaxing and in one cell of its face, in F, F₂ at 1.3 Å, Ga₂ at 1.8 Å, F₂ at 2.2 Å (the cut goes through a plane of F₂, and leaves it partly filled, with F)"], "other_endings": [], "bonding": "shortest distance across 1.73 Å (F–Al, the film's atom first); contacts within 1.17 times their covalent radii and 0.7 Å of both atoms' shortest: F–Al 7.5 per nm² at 1.73–1.85 Å, Ga–N 7.5 per nm² at 1.98–2.05 Å", "structure": {"cell_A": [[4.972, 0.0, 0.0], [0.0, 5.372, 0.0], [0.0, 0.0, 51.84]], "symbols": "Al Al N N Al Al N N Al Al N N Al Al N N Al Al N N Al Al N N Al Al N N Al Al N N Al Al N N Al Al N N Al Al N N Al Al N N F F F Ga Ga F F F F F F Ga Ga F F F F F F Ga Ga F F F F F F Ga Ga F F F F F F Ga Ga F F F F F F Ga Ga F F F", "substrate_atoms": 48, "positions_from_the_learned_potential_A": [[4.87, 0.73, 6.88], [2.38, 4.64, 6.88], [3.11, 0.9, 6.71], [0.62, 4.48, 6.71], [0.0, 3.57, 8.19], [2.49, 1.8, 8.19], [3.08, 3.58, 8.23], [0.59, 1.79, 8.23], [4.96, 0.89, 9.8], [2.48, 4.48, 9.8], [3.06, 0.91, 9.78], [0.58, 4.47, 9.78], [4.96, 3.58, 11.34], [2.48, 1.79, 11.34], [3.07, 3.58, 11.33], [0.58, 1.79, 11.34], [4.96, 0.9, 12.88], [2.48, 4.48, 12.88], [3.07, 0.9, 12.88], [0.58, 4.48, 12.88], [4.96, 3.58, 14.43], [2.48, 1.79, 14.43], [3.07, 3.58, 14.43], [0.58, 1.79, 14.43], [4.96, 0.9, 15.99], [2.48, 4.48, 15.99], [3.07, 0.9, 15.99], [0.58, 4.48, 15.99], [4.96, 3.58, 17.54], [2.48, 1.79, 17.54], [3.07, 3.58, 17.54], [0.58, 1.79, 17.54], [4.96, 0.89, 19.08], [2.48, 4.48, 19.1], [3.07, 0.89, 19.06], [0.58, 4.47, 19.09], [4.97, 3.57, 20.64], [2.47, 1.79, 20.6], [3.07, 3.58, 20.66], [0.58, 1.78, 20.63], [4.95, 0.88, 22.18], [2.51, 4.48, 22.23], [3.06, 0.89, 22.1], [0.6, 4.46, 22.19], [0.05, 3.52, 23.68], [2.48, 1.77, 23.68], [3.15, 3.53, 23.8], [0.62, 1.76, 23.72], [4.66, 4.67, 45.13], [1.83, 3.6, 43.79], [1.43, 0.98, 43.84], [0.3, 4.78, 43.51], [2.74, 2.11, 43.19], [3.83, 0.63, 42.97], [4.24, 3.17, 42.95], [2.04, 2.2, 41.49], [0.8, 4.89, 41.64], [4.2, 1.21, 40.22], [3.7, 3.9, 40.22], [2.72, 2.32, 39.75], [0.24, 5.0, 39.82], [1.19, 3.4, 39.35], [1.73, 0.73, 39.35], [4.56, 5.19, 38.03], [3.34, 2.51, 38.02], [1.73, 4.26, 36.7], [1.2, 1.59, 36.7], [0.23, 0.0, 36.26], [2.71, 2.68, 36.25], [3.68, 1.09, 35.82], [4.22, 3.79, 35.81], [2.07, 2.87, 34.49], [0.86, 0.2, 34.49], [4.22, 1.95, 33.16], [3.69, 4.65, 33.17], [2.71, 3.06, 32.73], [0.23, 0.37, 32.72], [1.19, 4.15, 32.28], [1.73, 1.48, 32.28], [4.56, 0.56, 30.96], [3.34, 3.26, 30.96], [1.73, 5.01, 29.63], [1.2, 2.34, 29.63], [0.23, 0.73, 29.19], [2.71, 3.43, 29.22], [3.71, 1.84, 28.73], [4.24, 4.49, 28.86], [2.07, 3.67, 27.44], [0.85, 0.79, 27.37], [4.42, 2.67, 26.2], [3.82, 5.17, 26.51], [2.88, 3.76, 25.75], [0.16, 1.05, 25.6], [0.84, 4.54, 25.01], [2.03, 2.02, 25.68], [3.48, 0.63, 24.51]], "relaxed_positions_A": [[4.87, 0.73, 6.88], [2.38, 4.64, 6.88], [3.11, 0.9, 6.71], [0.62, 4.48, 6.71], [0.0, 3.57, 8.19], [2.49, 1.8, 8.19], [3.08, 3.58, 8.23], [0.59, 1.79, 8.23], [4.96, 0.89, 9.8], [2.48, 4.48, 9.8], [3.06, 0.91, 9.78], [0.58, 4.47, 9.78], [4.96, 3.58, 11.34], [2.48, 1.79, 11.34], [3.07, 3.58, 11.33], [0.58, 1.79, 11.34], [4.96, 0.9, 12.88], [2.48, 4.48, 12.88], [3.07, 0.9, 12.88], [0.58, 4.48, 12.88], [4.96, 3.58, 14.43], [2.48, 1.79, 14.43], [3.07, 3.58, 14.43], [0.58, 1.79, 14.43], [4.96, 0.9, 15.99], [2.48, 4.48, 15.99], [3.07, 0.9, 15.99], [0.58, 4.48, 15.99], [4.96, 3.58, 17.54], [2.48, 1.79, 17.54], [3.07, 3.58, 17.54], [0.58, 1.79, 17.54], [4.96, 0.89, 19.09], [2.48, 4.47, 19.1], [3.07, 0.89, 19.07], [0.58, 4.47, 19.1], [4.97, 3.57, 20.64], [2.47, 1.79, 20.61], [3.07, 3.58, 20.67], [0.58, 1.78, 20.64], [4.95, 0.87, 22.2], [2.51, 4.48, 22.24], [3.06, 0.89, 22.12], [0.6, 4.45, 22.21], [0.04, 3.52, 23.7], [2.47, 1.78, 23.7], [3.15, 3.53, 23.82], [0.61, 1.75, 23.74], [4.67, 4.69, 45.16], [1.83, 3.62, 43.81], [1.44, 1.0, 43.86], [0.3, 4.8, 43.53], [2.75, 2.13, 43.21], [3.83, 0.65, 42.99], [4.25, 3.19, 42.98], [2.04, 2.22, 41.51], [0.81, 4.9, 41.66], [4.21, 1.23, 40.24], [3.71, 3.91, 40.25], [2.72, 2.34, 39.78], [0.24, 5.02, 39.85], [1.2, 3.42, 39.38], [1.74, 0.75, 39.37], [4.56, 5.2, 38.05], [3.35, 2.53, 38.05], [1.74, 4.28, 36.72], [1.21, 1.61, 36.73], [0.23, 0.02, 36.29], [2.72, 2.7, 36.28], [3.69, 1.11, 35.84], [4.23, 3.81, 35.84], [2.08, 2.89, 34.52], [0.86, 0.21, 34.52], [4.22, 1.97, 33.19], [3.69, 4.67, 33.19], [2.72, 3.08, 32.75], [0.23, 0.39, 32.75], [1.2, 4.17, 32.31], [1.74, 1.5, 32.31], [4.56, 0.58, 30.98], [3.35, 3.27, 30.98], [1.74, 5.03, 29.66], [1.21, 2.36, 29.66], [0.24, 0.75, 29.21], [2.71, 3.44, 29.23], [3.7, 1.86, 28.78], [4.25, 4.5, 28.9], [2.08, 3.7, 27.47], [0.85, 0.81, 27.41], [4.4, 2.67, 26.23], [3.85, 5.16, 26.53], [2.88, 3.77, 25.77], [0.16, 1.06, 25.61], [0.84, 4.54, 25.03], [2.0, 2.05, 25.71], [3.45, 0.64, 24.55]], "largest_force_eV_per_A": 0.078}, "notes_on_the_results": {"warnings": ["GaF₃'s bare levels, and so the dipole, are those of its partly filled plane, and may be far from a real surface's. So may the line-up, where the crystals hardly bond.", "The joined cell has rearranged, moving an atom of F in GaF₃ by 2.1 Å, and another search could end elsewhere.", "The calculated cell of GaF₃ differs in shape from its measured one by over 5%, so the fit and the strains may not be the real crystal's."]}, "run_times": ["structure search with the learned potential PET-MAD and D3 (96 atoms): 362 s on 16 vCPUs (AMD EPYC).", "r²SCAN+rVV10 potentials and edges of a bulk crystal in our DFT code, 2 runs (4 to 8 atoms): 4 to 7 s each on 16 vCPUs (AMD EPYC).", "HSE06 band edges of a bulk crystal in our DFT code, 2 runs (4 to 8 atoms): 8 to 15 s each on 16 vCPUs (Intel Xeon).", "r²SCAN+rVV10 relaxation of a slab in our DFT code, 3 runs (48 to 96 atoms): 25 to 276 s each on 16 vCPUs (AMD EPYC, Intel Xeon).", "r²SCAN+rVV10 single point of a slab in our DFT code, 3 runs (48 to 96 atoms): 10 to 191 s each on 16 vCPUs (AMD EPYC, Intel Xeon)."]}